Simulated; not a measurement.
{"conductor": "PtAl (B20)", "space_group": "P2_13 (198)", "shape": "a free-standing (100) film with both faces ending in Al and Pt that, as cut, lies 0.92 Å above the next layer, of Al and Pt", "atoms_in_the_bare_cut's_repeat": "Al4Pt4", "nominal_thickness_nm_at_r²SCAN's_lattice": 0.49, "series": ["The (100) films of PtAl (B20) with both faces ending in Al and Pt that, as cut, lies 0.92 Å above the next layer, of Al and Pt"], "about": "The ballistic conductance counts the channels that are open along the current, with the atoms at rest. It's the most that this perfect periodic structure could pass, with ideal contacts, and isn't a resistivity: a real line conducts far less once it's longer than a mean free path, and roughness can scatter its surface's states most.", "method": "Plane-wave PAW DFT in VASP, in r²SCAN, PBEsol, RPBE and PBEsol+SOC, at 450 eV, with the datasets Al and Pt, about 15 Å of vacuum and no dipole correction. The structure is r²SCAN's, and in PBEsol and RPBE it's scaled evenly to that method's own bulk volume, without being relaxed again. PBEsol+SOC adds spin–orbit coupling to PBEsol's converged potential, without further self-consistency. The self-consistent run, which gives the work function, has a Gaussian smearing of 0.06 eV, and k-points that span 60 Å or more. In its fixed potential we took the bands and their slopes at 1048 k-points in r²SCAN, on a mesh that is 3 times as fine near the Fermi level. Our own script then continued each level linearly across its cell of that mesh, found the chemical potential at 300 K, and averaged the number of open channels over the electrons' energies. The bulk's values are calculated likewise, along the same direction. The nominal thickness is that of a layer that holds the conductor's atoms at the bulk's mean volume for an atom. The excess energy is at 0 K, over as much of the bulk crystal as its atoms make. 1 fΩ m² is 10⁻¹⁵ Ω m², and one quantum is 77.5 µS.", "structure_found_by": "It's a flat cut through the crystal. It keeps r²SCAN's bulk lattice along its plane, in the shortest repeat. PBEsol relaxed all its atoms, both as cut and from a shaken start with no symmetry. The shaken one ended no lower, to within 5 meV, so r²SCAN then relaxed the other. Longer repeats and other packings weren't searched, so it needn't be the lowest form, and a real film might reconstruct or break up. r²SCAN's relaxation has 0.1 eV of smearing, and k-points that span 40 Å or more. With those it also tried a start with parallel moments and one with mixed signs. No moment of 0.1 μB stayed that lowers the cell by 3 meV, so the final runs start with no spin.", "tests": "Our sums gave free electrons' exact conductance within 1% in one, two and three dimensions, but they can miscount at a node or a small gap, usually upwards, unless the mesh there is very fine. Several metals' bulk conductances are within about 1% of those that a second code, our DFT code, gave by another method, and CoSi's and CuAl2's within 3%. A finer mesh moved most tested bulks' by at most about 1%. In seven films, of Cu, Ru, Mo, NiAl, MoP, CoSi and NbAs, a cutoff of 600 eV, 5 Å more vacuum, denser k-points or a finer mesh for the bands moved r²SCAN's conductance by at most 1.1%, its excess energy by 0.4% and its work function by 0.03 eV (0.7%). ", "lab_check": "The conductance hasn't been checked against measurements. The work functions missed our check, on 24 clean faces of ten elements, in films of 1.5 nm or more, against Derry, Kern and Worth's recommended values (as arXiv:1902.07811 quotes them). On average r²SCAN's were 0.28 eV (5.9%) off, PBEsol's 0.20 eV (4.2%) and RPBE's 0.41 eV (8.7%), mostly too low, where our mark was 5%. Their changes between faces were 38 to 43% off, against a mark of 35%, though about 89% had the right sign.", "results": {"r²SCAN": {"ballistic_conductance_along": {"[010]": {"in_quanta_of_2e2_over_h_per_nm_of_width": 4.21, "per_area_of_the_cross_section_per_fOhm_m2": 0.669, "the_bulk's_per_fOhm_m2": 0.202, "over_the_bulk's": 3.31, "quanta_with_the_chemical_potential_shifted_by_eV": {"-0.2": 5.65, "-0.1": 5.11, "+0.1": 4.2, "+0.2": 4.38}, "conductivity_over_the_bulk's_if_all_states_had_one_lifetime": 3.94}, "[001]": {"in_quanta_of_2e2_over_h_per_nm_of_width": 3.95, "per_area_of_the_cross_section_per_fOhm_m2": 0.628, "the_bulk's_per_fOhm_m2": 0.202, "over_the_bulk's": 3.11, "quanta_with_the_chemical_potential_shifted_by_eV": {"-0.2": 4.6, "-0.1": 4.73, "+0.1": 3.87, "+0.2": 4.1}, "conductivity_over_the_bulk's_if_all_states_had_one_lifetime": 4.04}}, "density_of_states_at_the_chemical_potential_per_eV_and_atom_of_the_conductor": 0.332, "the_bulk's_density_of_states": 0.136, "work_function_eV": 4.78, "excess_energy_eV_per_atom": 0.567, "excess_energy_per_nominal_surface_J_m2": 1.53}, "PBEsol": {"lengths_scaled_by": 0.9981, "ballistic_conductance_along": {"[010]": {"in_quanta_of_2e2_over_h_per_nm_of_width": 4.28, "per_area_of_the_cross_section_per_fOhm_m2": 0.681, "the_bulk's_per_fOhm_m2": 0.209, "over_the_bulk's": 3.26, "quanta_with_the_chemical_potential_shifted_by_eV": {"-0.2": 5.62, "-0.1": 5.22, "+0.1": 4.37, "+0.2": 4.51}, "conductivity_over_the_bulk's_if_all_states_had_one_lifetime": 3.86}, "[001]": {"in_quanta_of_2e2_over_h_per_nm_of_width": 4.06, "per_area_of_the_cross_section_per_fOhm_m2": 0.647, "the_bulk's_per_fOhm_m2": 0.209, "over_the_bulk's": 3.1, "quanta_with_the_chemical_potential_shifted_by_eV": {"-0.2": 4.62, "-0.1": 4.85, "+0.1": 4.09, "+0.2": 4.23}, "conductivity_over_the_bulk's_if_all_states_had_one_lifetime": 3.98}}, "density_of_states_at_the_chemical_potential_per_eV_and_atom_of_the_conductor": 0.359, "the_bulk's_density_of_states": 0.149, "work_function_eV": 4.81, "excess_energy_eV_per_atom": 0.606, "excess_energy_per_nominal_surface_J_m2": 1.64}, "RPBE": {"lengths_scaled_by": 1.0133, "ballistic_conductance_along": {"[010]": {"in_quanta_of_2e2_over_h_per_nm_of_width": 4.36, "per_area_of_the_cross_section_per_fOhm_m2": 0.684, "the_bulk's_per_fOhm_m2": 0.232, "over_the_bulk's": 2.95, "quanta_with_the_chemical_potential_shifted_by_eV": {"-0.2": 5.64, "-0.1": 5.34, "+0.1": 4.31, "+0.2": 4.5}, "conductivity_over_the_bulk's_if_all_states_had_one_lifetime": 3.55}, "[001]": {"in_quanta_of_2e2_over_h_per_nm_of_width": 4.19, "per_area_of_the_cross_section_per_fOhm_m2": 0.656, "the_bulk's_per_fOhm_m2": 0.232, "over_the_bulk's": 2.83, "quanta_with_the_chemical_potential_shifted_by_eV": {"-0.2": 4.59, "-0.1": 4.95, "+0.1": 4.08, "+0.2": 4.29}, "conductivity_over_the_bulk's_if_all_states_had_one_lifetime": 3.72}}, "density_of_states_at_the_chemical_potential_per_eV_and_atom_of_the_conductor": 0.382, "the_bulk's_density_of_states": 0.185, "work_function_eV": 4.6, "excess_energy_eV_per_atom": 0.46, "excess_energy_per_nominal_surface_J_m2": 1.21}, "PBEsol+SOC": {"lengths_scaled_by": 0.9981, "ballistic_conductance_along": {"[010]": {"in_quanta_of_2e2_over_h_per_nm_of_width": 3.84, "per_area_of_the_cross_section_per_fOhm_m2": 0.611, "the_bulk's_per_fOhm_m2": 0.198, "over_the_bulk's": 3.09, "quanta_with_the_chemical_potential_shifted_by_eV": {"-0.2": 5.14, "-0.1": 4.64, "+0.1": 3.81, "+0.2": 4.24}, "conductivity_over_the_bulk's_if_all_states_had_one_lifetime": 3.56}, "[001]": {"in_quanta_of_2e2_over_h_per_nm_of_width": 3.77, "per_area_of_the_cross_section_per_fOhm_m2": 0.601, "the_bulk's_per_fOhm_m2": 0.198, "over_the_bulk's": 3.04, "quanta_with_the_chemical_potential_shifted_by_eV": {"-0.2": 4.24, "-0.1": 4.28, "+0.1": 3.87, "+0.2": 4.09}, "conductivity_over_the_bulk's_if_all_states_had_one_lifetime": 3.98}}, "density_of_states_at_the_chemical_potential_per_eV_and_atom_of_the_conductor": 0.392, "the_bulk's_density_of_states": 0.167}}, "agreement_on_the_conductance_per_area": {"[010]": {"range_across_methods_as_percent_of_their_mean": 11, "it_is": "above the bulk's in every method"}, "[001]": {"range_across_methods_as_percent_of_their_mean": 9, "it_is": "above the bulk's in every method"}}, "inside_the_film": {"about": "In r²SCAN. The shares of the conductance along [010] weigh each state by its projections on the atoms' spheres, which favour d orbitals.", "layers": 4, "spacings_of_the_top_layers_in_the_bulk_and_here_A": [[0.923, 0.643], [1.516, 1.761], [0.923, 0.643]], "percent_of_the_conductance_by_layer_from_the_top": [["AlPt", 26.1], ["AlPt", 23.9], ["AlPt", 23.9], ["AlPt", 26.1]]}, "structure_in_r²SCAN": {"repeat_A": [[4.8774, 0.0, 0.0], [0.0, 4.8774, 0.0]], "currents'_directions": {"[010]": [1.0, 0.0, 0.0], "[001]": [0.0, 1.0, 0.0]}, "atoms_A": [["Pt", 5.668, 5.72, 7.692], ["Al", 6.551, 8.094, 7.66], ["Al", 8.066, 5.689, 8.322], ["Pt", 4.102, 8.169, 8.317], ["Pt", 6.541, 4.025, 10.083], ["Al", 5.627, 6.505, 10.078], ["Al", 4.112, 4.1, 10.74], ["Pt", 8.107, 6.474, 10.708]]}, "run_times": ["r²SCAN relaxation of a bulk crystal, in VASP, 2 runs (8 atoms): 48 to 188 s each on 16 vCPUs (AMD EPYC).", "r²SCAN bands of a bulk crystal, in VASP (8 atoms): 1,477 s on 32 vCPUs (AMD EPYC).", "PBEsol relaxation of a bulk crystal, in VASP, 2 runs (8 atoms): 23 to 57 s each on 16 vCPUs (AMD EPYC, Intel Xeon).", "PBEsol bands of a bulk crystal, in VASP (8 atoms): 867 s on 32 vCPUs (Intel Xeon).", "RPBE relaxation of a bulk crystal, in VASP, 2 runs (8 atoms): 16 to 48 s each on 16 vCPUs (Intel Xeon).", "RPBE bands of a bulk crystal, in VASP (8 atoms): 452 s on 32 vCPUs (AMD EPYC).", "PBEsol bands with spin–orbit coupling of a bulk crystal, in VASP (8 atoms): 1,218 s on 32 vCPUs (Intel Xeon).", "PBEsol relaxation of a film, in VASP, 2 runs (8 atoms): 123 to 299 s each on 16 vCPUs (AMD EPYC).", "r²SCAN relaxation of a film, in VASP (8 atoms): 630 s on 16 vCPUs (Intel Xeon).", "r²SCAN single point of a film, in VASP, 2 runs (8 atoms): 377 to 413 s each on 16 vCPUs (AMD EPYC, Intel Xeon).", "r²SCAN bands of a film, in VASP (8 atoms): 4,078 s on 16 vCPUs (AMD EPYC).", "r²SCAN single point of a bulk crystal, in VASP (8 atoms): 227 s on 16 vCPUs (AMD EPYC).", "PBEsol bands of a film, in VASP (8 atoms): 1,621 s on 16 vCPUs (AMD EPYC).", "PBEsol single point of a bulk crystal, in VASP (8 atoms): 63 s on 16 vCPUs (Intel Xeon).", "RPBE bands of a film, in VASP (8 atoms): 2,218 s on 16 vCPUs (AMD EPYC).", "RPBE single point of a bulk crystal, in VASP (8 atoms): 135 s on 16 vCPUs (Intel Xeon).", "PBEsol bands with spin–orbit coupling of a film, in VASP (8 atoms): 10,789 s on 16 vCPUs (AMD EPYC)."]}